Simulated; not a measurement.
{"formula": "CaSiF6", "space_group": "Fm-3m", "property": "relaxed structure and formation energy", "method": {"name": "r²SCAN", "program": "dft", "known_error": "On oxides and halides in our tests, it missed measured formation enthalpies by 0.07 eV per atom and volumes by 1% on average. Its competing phases and elements may have used one too. Put on one zero, their energies agreed within 0.13 meV per atom in nine of ten, but about one magnetic run in fifty ended in another state."}, "notes": ["The hull is built from a list of measured and predicted phases of these elements, in the same method. Most of those were relaxed by a learned potential and then loosely by DFT, which in a few left the potential's cell as it was.", "The formation energy is relative to fcc Ca, diamond Si and F₂ molecules.", "The gap of a halide in r²SCAN is typically 25 to 35% too narrow, by our tests."], "caution": "Some of these results are doubtful; see the notes after them.", "values": {"formation_energy_eV_per_atom": -3.765, "energy_above_hull_meV_per_atom": 0, "cohesive_energy_eV_per_atom": 5.27, "band_gap_eV": 8.33, "gap_is_direct": true, "least_direct_gap_eV": 8.33, "density_g_per_cm3": 2.49, "volume_Å3_per_atom": 15.21, "magnetic_order": "none", "dimensions_of_bonding": 3, "is_polar": false, "nearest_neighbours_Å": {"Si–F": 1.69, "Ca–F": 2.24}, "neighbours": {"Ca": "6 F at 2.24 Å [CaF₆ octahedron]", "Si": "6 F at 1.69 Å [SiF₆ octahedron]", "F": "1 Si at 1.69 Å and 1 Ca at 2.24 Å"}, "shortest_distances_of_other_pairs_Å": {"Ca–Si": 3.93}, "lowest_mixture_of_other_formulas": [{"formula": "SiF4", "space_group": "I-43m", "share_of_atoms": 0.625, "formation_energy_eV_per_atom": -3.381, "structure_is_from": "the Materials Project"}, {"formula": "CaF2", "space_group": "Fm-3m", "share_of_atoms": 0.375, "formation_energy_eV_per_atom": -4.245, "structure_is_from": "the Materials Project"}], "energy_above_that_mixture_meV_per_atom": -60}, "measured": ["Measured on CaSiF6 (phase not stated): density 2.66 g/cm³ (291 K).", "Measured on CaSiF6 (tetragonal): formation enthalpy -2824 kJ/mol (298.15 K).", "Measured on CaSiF6 (tetragonal): formation enthalpy -2824 kJ/mol, or -3.659 eV/atom (298.15 K)."], "structure": {"cell": {"a": 7.866}, "sites": [["Ca", "4a", 0, 0, 0], ["Si", "4b", 0.5, 0.5, 0.5], ["F", "24e", 0.2851, 0, 0]], "relaxed_in": "r²SCAN", "before_relaxation": {"source": "a calculated one, made by putting other elements into a structure from the Materials Project or the Crystallography Open Database and relaxing it with the learned potential PET-OMat", "space_group": "Fm-3m", "cell": {"a": 7.959}, "sites": [["Ca", "4a", 0, 0, 0], ["Si", "4b", 0.5, 0.5, 0.5], ["F", "24e", 0.2848, 0, 0]]}}, "notes_on_the_results": {"notes": ["A learned potential took the relaxation's first steps, and DFT finished it. Its relaxation looked for no distortion of lower symmetry, except any that an order of spins or orbitals brings. A separate calculation of its harmonic phonons, in the same method, gave an imaginary mode. That may mean that the crystal would distort at 0 K. These values are for the structure as given.", "Through its 6 F, Ca shares corners with 6 Si. Through its 6 F, Si shares corners with 6 Ca.", "Another structure of this formula, one built by analogy with a form of CaSnF₆, in space group R-3, lies 5 meV per atom below the crystal, which counts as a tie, and its volume is about 9% smaller.", "The relaxed crystal is itself among the listed phases, one built by analogy with a form of CaSnF₆.", "No moments survive from a start with parallel spins.", "The band gap is direct, at Γ."]}, "run_times": {"relaxation_and_ground_state": ["The learned potential PET-MAD, first guess at the structure, which DFT may not use (8 atoms): 19 s on 4 vCPUs (AMD EPYC).", "r²SCAN single point, 2 runs (8 atoms): 5 s (4×4×4 k-mesh, spin-polarised) and 6 s (7×7×7 k-mesh) on 4 vCPUs (AMD EPYC).", "r²SCAN relaxation (8 atoms, 4×4×4 k-mesh, 5 steps): 9 s on 4 vCPUs (AMD EPYC).", "r²SCAN single point with band energies, 2 runs (8 atoms, 4×4×4 k-mesh): 5 s (bands at 2 k-points) and 8 s (bands at 32 k-points) on 4 vCPUs (AMD EPYC).", "Together these used 3.5 vCPU-minutes."]}}